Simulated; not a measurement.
{"formula": "Sr2ZnMnO2S2", "space_group": "P3m1", "property": "band gap", "method": {"name": "HSE06, without phonons or spin–orbit coupling", "program": "dft", "known_error": "In our tests on 44 magnetic insulators of 3d metals, HSE06 missed the measured gap, mostly an edge of absorption, by 0.7 eV on average, and was usually too wide."}, "notes": ["Whether the gap is direct is judged in the zone of the magnetic cell, which is 4 times as large as the crystal's primitive cell and folds its bands.", "Excitations within a partly filled d shell can absorb light far below this gap.", "The remaining notes are on the crystal's structure and ground state.", "r²SCAN can choose the wrong magnetic order, or give one to a crystal that really has none."], "caution": "The crystal's structure or ground state is in some doubt; see the notes after the results.", "values": {"band_gap_eV": 3.26, "gap_type": "indirect", "least_direct_gap_eV": 3.3}, "structure": {"cell": {"a": 3.937, "c": 11.608}, "sites": [["Sr", "1a", 0, 0, 0], ["Sr", "1b", "1/3", "2/3", 0.4961], ["Zn", "1c", "2/3", "1/3", 0.2298], ["Mn", "1c", "2/3", "1/3", 0.7303], ["O", "1c", "2/3", "1/3", 0.0679], ["O", "1c", "2/3", "1/3", 0.5646], ["S", "1a", 0, 0, 0.3029], ["S", "1b", "1/3", "2/3", 0.8066]], "relaxed_in": "r²SCAN", "starting_structure": "a calculated one from the Open Quantum Materials Database"}, "ground_state": {"method": "r²SCAN", "program": "dft", "energy_above_hull_meV_per_atom": 23, "band_gap_eV": 2.19, "magnetic_order": "antiferromagnetic"}, "notes_on_the_results": {"notes": ["The remaining notes are on the crystal's structure and ground state.", "A non-collinear magnetic order, of which none was calculated, is likely to be lower.", "In its magnetic order, a distortion shifts atoms by up to 0.02 Å, which is averaged out in the structure that is given."]}, "run_times": {"this_property": ["HSE06 single point with band energies (32 atoms, 15 k-points, bands at 5 k-points, spin-polarised): 78 s on 32 vCPUs (AMD EPYC)."]}}